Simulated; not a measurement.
{"molecule": "Ge(OH)(Me-amd)", "what": "The cross section and rate for the ionisation of (N,N'-dimethylacetamidinato)(hydroxo)germanium by electrons, with its polarisability, in the gas", "formula": "C4H10GeN2O", "ligands": {"OH": "hydroxo", "Me-amd": "N,N'-dimethylacetamidinato"}, "about": "Each species is calculated as one molecule in vacuum, in its lowest form found. Molecules are chosen to fill series, and some have never been made.", "series": ["The ions of M(OH)(Me-amd), in the gas", "The ions of Ge(OH)X, in the gas", "The ions of Ge(OH)₂₋ₙ(Me-amd)ₙ, in the gas"], "method": {"structure": "The lowest form found of the neutral, a singlet, from starts that the learned potential OrbMol-v2 proposed. It was relaxed in ωB97X-D3(BJ), in PySCF.", "cross_section": "The binary-encounter-Bethe (BEB) model of Kim and Rudd (Phys. Rev. A 50, 3954), a formula with no fitted constant, on the binding and kinetic energies of Hartree–Fock orbitals from PySCF 2.15.1. Those are in def2-TZVP. The level with the largest share (99%) of the orbital that ωB97X-D3(BJ)'s ion lacks is moved to ωB97M-V's vertical ionisation energy, as is any that lies above that, and the others keep Hartree–Fock's energies, which are often too deep. The rates depend strongly on those levels, so they're rougher than the peak. It's the total over all the ions that a collision gives, but leaves out excitation followed by autoionisation. Orbitals of like energies are listed together. Atoms beyond Ne have that basis uncontracted, and SBKJC core potentials, after Huo and Kim (Chem. Phys. Lett. 319, 576). Ionisation from those cores is left out.", "on_G₀W₀'s_levels": "The same sum, on ωB97X-D3(BJ)'s orbitals in that basis, with their binding energies from PySCF's G₀W₀ (density-fitted, by analytic continuation), and with no level moved. Each estimates a band of the photoelectron spectrum, without spin–orbit coupling, though beyond about 20 eV a real band often breaks up into satellites. Levels that DFT puts deeper than 40 eV only keep DFT's energies, and are marked so. A level's make-up is Löwdin's, in the free atoms' orbitals.", "dipole_and_polarisability": "ωB97M-V without its VV10 term, in PySCF, with all electrons in x2c-TZVPPall and diffuse functions. The polarisability is the electronic part alone, from the dipole in small static fields."}, "checks_against_measurements": ["On 13 measured peak cross sections of main-group molecules (etchants, CO2 and halides of Si, Ga, Ge and Sn), BEB on Hartree–Fock's levels is off by a mean of 1.54 Å² (20.6%), and it misses the limits that were set beforehand (20% in values, 50% in their differences, and 85% of those with the right sign). Its mean signed error is -9.8%, and its largest is 3.71 Å². Its differences between related molecules are 38% off, and 10 of the 11 that are clearly not zero have the right sign. On those 13, BEB on G₀W₀'s levels is off by 22.7%, and misses the limits too. On 7 more (alcohols, oxides of nitrogen and C2H2), which are too few to judge, the two are off by 12.5% and 20.6%, or 16.1% and 19.5% with a rough value for SiMe4.", "The rates, and the cross sections away from the peak, aren't checked.", "On 240 measured photoelectron bands up to 20 eV, of 50 small closed-shell molecules with no metal (matched in order), G₀W₀ is off by a mean of 0.24 eV (1.6%) and at most 1.0 eV, which passes the limit of 3% that was set beforehand. On 58 measured first bands of closed shells, many with heavy atoms, G₀W₀ is off by a mean of 0.15 eV (1.3%) and at most 0.5 eV, which passes the limit of 3% that was set beforehand. Radicals' aren't checked.", "On 16 measured polarisabilities (of hydrides, halides, three metallocenes and OsO4), ωB97M-V is off by a mean of 0.31 Å³ (3.6%), which passes the limit of 6% that was set beforehand, as do its trends. It had no case like this one, so this counts as unchecked."], "vertical_ionisation_energy_eV": {"ωB97M-V": 8.1, "PBE0-D3(BJ)": 7.97, "r²SCAN-D4": 7.88, "B2GP-PLYP-D3(BJ)": 8.19, "CCSD(T)": 8.18}, "Hartree–Fock_orbitals_[binding_eV,kinetic_eV,electrons]": [[8.7, 24.6, 2], [9.2, 44.5, 2, "moved to the ionisation energy"], [11.9, 52.2, 4], [13.2, 44.3, 2], [13.4, 34.5, 2], [14.9, 39.8, 4], [15.5, 31.1, 2], [15.7, 27.5, 2], [16.0, 33.0, 2], [16.2, 26.9, 2], [17.4, 32.3, 2], [17.7, 36.2, 2], [18.3, 32.7, 2], [18.7, 37.2, 2], [20.3, 36.6, 2], [24.2, 41.8, 2], [26.6, 37.4, 2], [27.7, 38.3, 2], [31.7, 50.2, 2], [34.4, 69.6, 2], [35.2, 49.8, 2], [306.9, 436.0, 8], [423.1, 601.8, 4], [558.0, 794.5, 2]], "BEB_cross_section_Å²": {"10 eV": 0.635, "12 eV": 1.42, "15 eV": 2.97, "20 eV": 6.61, "30 eV": 12.5, "50 eV": 17.5, "70 eV": 18.7, "100 eV": 18.4, "200 eV": 14.7, "500 eV": 8.72, "1000 eV": 5.3}, "its_peak": {"eV": 76, "Å²": 18.8}, "BEB_rate_coefficient_for_Maxwellian_electrons_m³_per_s": {"kT = 2 eV": {"value": 7.6e-16, "with_the_methods'_highest_and_lowest_ionisation_energies": [7.4e-16, 8.1e-16]}, "kT = 3 eV": {"value": 4.8e-15, "with_the_methods'_highest_and_lowest_ionisation_energies": [4.7e-15, 5e-15]}, "kT = 5 eV": {"value": 2.6e-14, "with_the_methods'_highest_and_lowest_ionisation_energies": [2.6e-14, 2.7e-14]}, "kT = 10 eV": {"value": 1.3e-13, "with_the_methods'_highest_and_lowest_ionisation_energies": [1.3e-13, 1.3e-13]}}, "on_G₀W₀'s_levels": {"G₀W₀_levels_[binding_eV,kinetic_eV,electrons,make-up]": [[8.4, 46.2, 2, "82% N 2p"], [8.5, 28.3, 2, "36% Ge 4p, 30% Ge 4s"], [10.4, 58.0, 2, "72% O 2p"], [10.7, 54.6, 2, "56% O 2p, 21% N 2p"], [11.8, 41.6, 2, "36% N 2p, 21% O 2p"], [12.3, 35.4, 2, "37% C 2p, 27% N 2p"], [13.5, 40.6, 2, "29% O 2p, 25% C 2p"], [13.9, 39.5, 2, "50% C 2p, 26% N 2p"], [14.5, 32.2, 2, "54% C 2p, 34% H 1s"], [14.7, 28.1, 2, "57% C 2p, 34% H 1s"], [14.8, 32.8, 2, "55% C 2p, 25% H 1s"], [15.1, 27.5, 2, "54% C 2p, 30% H 1s"], [16.1, 30.4, 2, "49% C 2p"], [16.1, 37.8, 2, "36% O 2p, 28% C 2p"], [16.6, 32.6, 2, "47% C 2p, 27% N 2p"], [17.0, 38.8, 2, "34% C 2p, 26% N 2p"], [18.1, 35.0, 2, "24% N 2p, 23% C 2p"], [21.5, 43.3, 2, "31% C 2s, 30% H 1s"], [23.4, 38.2, 2, "39% C 2s, 25% N 2p"], [24.2, 39.4, 2, "50% C 2s, 25% H 1s"], [26.8, 50.7, 2, "44% N 2s, 24% C 2p"], [29.4, 70.8, 2, "70% O 2s"], [29.7, 49.2, 2, "39% N 2s, 30% C 2s"], [280.7, 435.5, 8, "99% C 1s", "DFT's"], [391.9, 601.3, 4, "100% N 1s", "DFT's"], [521.6, 793.9, 2, "100% O 1s", "DFT's"]], "BEB_cross_section_Å²": {"10 eV": 0.569, "12 eV": 1.54, "15 eV": 3.55, "20 eV": 8.06, "30 eV": 14.6, "50 eV": 20.0, "70 eV": 21.2, "100 eV": 20.6, "200 eV": 16.4, "500 eV": 9.63, "1000 eV": 5.84}, "its_peak": {"eV": 74, "Å²": 21.2}, "BEB_rate_coefficient_for_Maxwellian_electrons_m³_per_s": {"kT = 2 eV": 8.1e-16, "kT = 3 eV": 5.4e-15, "kT = 5 eV": 3.1e-14, "kT = 10 eV": 1.5e-13}, "agreement": "Its first level, at 8.39 eV, is 4% above ωB97M-V's vertical ionisation energy. Its peak is 13% above that on Hartree–Fock's levels, and its rate at kT = 3 eV is 14% above theirs."}, "in_ωB97M-V": {"dipole_moment_D": 5.06, "mean_polarisability_Å³": 15.5}, "atoms_in_ωB97X-D3(BJ)_Å": "Ge 0.000 0.000 0.000; O 0.728 1.650 -0.105; H 0.639 2.040 -0.983; C 1.326 -1.425 -2.653; N 0.361 -0.626 -1.934; C -0.902 -0.446 -2.291; C -1.551 -0.993 -3.529; N -1.539 0.243 -1.353; C -2.962 0.487 -1.345; H 1.027 -2.485 -2.742; H 1.513 -1.033 -3.668; H 2.281 -1.394 -2.109; H -0.806 -1.288 -4.279; H -2.151 -1.880 -3.267; H -2.231 -0.250 -3.969; H -3.284 1.068 -2.228; H -3.559 -0.443 -1.312; H -3.215 1.078 -0.453", "run_times": ["ωB97X-D3(BJ) relaxations of a neutral species, with its vibrations, and its single points in four functionals and with spin–orbit coupling, and its ions at that structure, its Hartree–Fock orbitals and its dipole in small fields, in PySCF (18 atoms): 1,340 s on 8 vCPUs (AMD EPYC).", "ωB97X-D3(BJ) single points of a neutral and its cation, with the neutral's Hartree–Fock orbitals and G0W0 levels, in PySCF (18 atoms): 102 s on 8 vCPUs (AMD EPYC)."]}